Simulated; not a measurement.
{"series": "Responses to fields and strains: Al0.67Sc0.33N with 2 Zn on cation sites and 2 X on cation sites, in a cell of 48 formula units, stress-free", "what_changes": "the element X", "about": "These values are gathered from the members' own records, and the series may have further members that aren't given here. A pair of members is compared in the methods that have both. The methods disagree on it if two put it in opposite orders, each by more than any stated margin, and it's otherwise too close to tell if one is within that margin. Signs are counted likewise. A percentage is null where the mean size is within the margin. Agreement between methods doesn't show that they're right.", "quantities": [{"quantity": "the wurtzite phase's static permittivity along c", "methods_and_checks": ["DFT, for one domain at 0 K, from structures that the learned potential PET-MAD proposed. Each functional has its own relaxations. Against measurements, the static permittivity of stress-free cells in r²SCAN+rVV10 had errors of −35 to +15% (9 values) in AlN and its alloys."], "members": [{"member": "Ti", "r²SCAN+rVV10": 14.11, "r²SCAN": 14.02, "PBEsol": 15.33, "LDA": 15.28, "HSE06": 13.86}, {"member": "Hf", "r²SCAN+rVV10": 13.86, "r²SCAN": 13.78, "PBEsol": 15.1, "LDA": 15.05, "HSE06": 13.66}, {"member": "Si", "r²SCAN+rVV10": 13.22, "r²SCAN": 13.18, "PBEsol": 14.25, "LDA": 14.1, "HSE06": 13.01}], "agreement": {"margin": 0.05, "all methods": {"on_each_member's_sign": {"agree": 3, "disagree": 0}, "on_each_pair's_order": {"agree": 3, "disagree": 0}}, "r²SCAN against r²SCAN+rVV10": {"on_each_member's_sign": {"agree": 3, "disagree": 0}, "on_each_pair's_order": {"agree": 3, "disagree": 0}, "mean_difference": -0.07, "mean_absolute_difference_as_percent_of_the_mean_size": 0.5, "mean_absolute_difference_in_changes_between_members_as_percent_of_their_mean_size": 5.6}, "PBEsol against r²SCAN+rVV10": {"on_each_member's_sign": {"agree": 3, "disagree": 0}, "on_each_pair's_order": {"agree": 3, "disagree": 0}, "mean_difference": 1.16, "mean_absolute_difference_as_percent_of_the_mean_size": 8.5, "mean_absolute_difference_in_changes_between_members_as_percent_of_their_mean_size": 23.6}, "LDA against r²SCAN+rVV10": {"on_each_member's_sign": {"agree": 3, "disagree": 0}, "on_each_pair's_order": {"agree": 3, "disagree": 0}, "mean_difference": 1.08, "mean_absolute_difference_as_percent_of_the_mean_size": 7.9, "mean_absolute_difference_in_changes_between_members_as_percent_of_their_mean_size": 34.8}, "HSE06 against r²SCAN+rVV10": {"on_each_member's_sign": {"agree": 3, "disagree": 0}, "on_each_pair's_order": {"agree": 3, "disagree": 0}, "mean_difference": -0.22, "mean_absolute_difference_as_percent_of_the_mean_size": 1.6, "mean_absolute_difference_in_changes_between_members_as_percent_of_their_mean_size": 5.6}}}, {"quantity": "the wurtzite phase's e33, in C/m²", "methods_and_checks": ["DFT, for one domain at 0 K, from structures that the learned potential PET-MAD proposed. Each functional has its own relaxations. Against measurements, the constants e of stress-free cells in r²SCAN+rVV10 had errors of −13 to +24% (14 values) in AlN and its alloys."], "members": [{"member": "Ti", "r²SCAN+rVV10": 2.69, "r²SCAN": 2.56, "PBEsol": 2.92, "LDA": 3.13, "HSE06": 2.68}, {"member": "Hf", "r²SCAN+rVV10": 2.7, "r²SCAN": 2.57, "PBEsol": 2.95, "LDA": 3.16, "HSE06": 2.7}, {"member": "Si", "r²SCAN+rVV10": 2.48, "r²SCAN": 2.37, "PBEsol": 2.64, "LDA": 2.82, "HSE06": 2.47}], "agreement": {"margin": 0.015, "all methods": {"on_each_member's_sign": {"agree": 3, "disagree": 0}, "on_each_pair's_order": {"agree": 2, "disagree": 0, "too_close_to_tell": 1}}, "r²SCAN against r²SCAN+rVV10": {"on_each_member's_sign": {"agree": 3, "disagree": 0}, "on_each_pair's_order": {"agree": 2, "disagree": 0, "too_close_to_tell": 1}, "mean_difference": -0.123, "mean_absolute_difference_as_percent_of_the_mean_size": 4.7, "mean_absolute_difference_in_changes_between_members_as_percent_of_their_mean_size": 9.1}, "PBEsol against r²SCAN+rVV10": {"on_each_member's_sign": {"agree": 3, "disagree": 0}, "on_each_pair's_order": {"agree": 2, "disagree": 0, "too_close_to_tell": 1}, "mean_difference": 0.213, "mean_absolute_difference_as_percent_of_the_mean_size": 8.1, "mean_absolute_difference_in_changes_between_members_as_percent_of_their_mean_size": 40.9}, "LDA against r²SCAN+rVV10": {"on_each_member's_sign": {"agree": 3, "disagree": 0}, "on_each_pair's_order": {"agree": 2, "disagree": 0, "too_close_to_tell": 1}, "mean_difference": 0.413, "mean_absolute_difference_as_percent_of_the_mean_size": 15.8, "mean_absolute_difference_in_changes_between_members_as_percent_of_their_mean_size": 54.5}, "HSE06 against r²SCAN+rVV10": {"on_each_member's_sign": {"agree": 3, "disagree": 0}, "on_each_pair's_order": {"agree": 2, "disagree": 0, "too_close_to_tell": 1}, "mean_difference": -0.00667, "mean_absolute_difference_as_percent_of_the_mean_size": 0.3, "mean_absolute_difference_in_changes_between_members_as_percent_of_their_mean_size": 4.5}}}, {"quantity": "the wurtzite phase's d33 with its plane clamped, in pm/V", "methods_and_checks": ["DFT, for one domain at 0 K, from structures that the learned potential PET-MAD proposed. Each functional has its own relaxations. Against measurements, the constants d of stress-free cells in r²SCAN+rVV10 had errors of −22 to +28% (9 values) in AlN and its alloys."], "members": [{"member": "Ti", "r²SCAN+rVV10": 13.93, "r²SCAN": 12.9, "PBEsol": 17.35, "LDA": 18.72, "HSE06": 13.84}, {"member": "Hf", "r²SCAN+rVV10": 14.15, "r²SCAN": 13.06, "PBEsol": 17.89, "LDA": 19.36, "HSE06": 14.19}, {"member": "Si", "r²SCAN+rVV10": 11.88, "r²SCAN": 11.09, "PBEsol": 14.17, "LDA": 15.0, "HSE06": 11.83}], "agreement": {"margin": 0.05, "all methods": {"on_each_member's_sign": {"agree": 3, "disagree": 0}, "on_each_pair's_order": {"agree": 3, "disagree": 0}}, "r²SCAN against r²SCAN+rVV10": {"on_each_member's_sign": {"agree": 3, "disagree": 0}, "on_each_pair's_order": {"agree": 3, "disagree": 0}, "mean_difference": -0.97, "mean_absolute_difference_as_percent_of_the_mean_size": 7.3, "mean_absolute_difference_in_changes_between_members_as_percent_of_their_mean_size": 13.2}, "PBEsol against r²SCAN+rVV10": {"on_each_member's_sign": {"agree": 3, "disagree": 0}, "on_each_pair's_order": {"agree": 3, "disagree": 0}, "mean_difference": 3.15, "mean_absolute_difference_as_percent_of_the_mean_size": 23.6, "mean_absolute_difference_in_changes_between_members_as_percent_of_their_mean_size": 63.9}, "LDA against r²SCAN+rVV10": {"on_each_member's_sign": {"agree": 3, "disagree": 0}, "on_each_pair's_order": {"agree": 3, "disagree": 0}, "mean_difference": 4.37, "mean_absolute_difference_as_percent_of_the_mean_size": 32.8, "mean_absolute_difference_in_changes_between_members_as_percent_of_their_mean_size": 92.1}, "HSE06 against r²SCAN+rVV10": {"on_each_member's_sign": {"agree": 3, "disagree": 0}, "on_each_pair's_order": {"agree": 3, "disagree": 0}, "mean_difference": -0.0333, "mean_absolute_difference_as_percent_of_the_mean_size": 0.5, "mean_absolute_difference_in_changes_between_members_as_percent_of_their_mean_size": 5.7}}}, {"quantity": "the wurtzite phase's thickness coupling kt², in %", "methods_and_checks": ["DFT, for one domain at 0 K, from structures that the learned potential PET-MAD proposed. Each functional has its own relaxations. Against measurements, the coupling of stress-free cells in r²SCAN+rVV10 had errors of −4 to +94% (7 values) in AlN and its alloys."], "members": [{"member": "Ti", "r²SCAN+rVV10": 23.1, "r²SCAN": 21.0, "PBEsol": 27.1, "LDA": 30.2, "HSE06": 23.2}, {"member": "Hf", "r²SCAN+rVV10": 23.8, "r²SCAN": 21.6, "PBEsol": 28.3, "LDA": 31.5, "HSE06": 24.1}, {"member": "Si", "r²SCAN+rVV10": 20.1, "r²SCAN": 18.4, "PBEsol": 22.9, "LDA": 25.3, "HSE06": 20.2}], "agreement": {"margin": 0.15, "all methods": {"on_each_member's_sign": {"agree": 3, "disagree": 0}, "on_each_pair's_order": {"agree": 3, "disagree": 0}}, "r²SCAN against r²SCAN+rVV10": {"on_each_member's_sign": {"agree": 3, "disagree": 0}, "on_each_pair's_order": {"agree": 3, "disagree": 0}, "mean_difference": -2.0, "mean_absolute_difference_as_percent_of_the_mean_size": 9.0, "mean_absolute_difference_in_changes_between_members_as_percent_of_their_mean_size": 13.5}, "PBEsol against r²SCAN+rVV10": {"on_each_member's_sign": {"agree": 3, "disagree": 0}, "on_each_pair's_order": {"agree": 3, "disagree": 0}, "mean_difference": 3.77, "mean_absolute_difference_as_percent_of_the_mean_size": 16.9, "mean_absolute_difference_in_changes_between_members_as_percent_of_their_mean_size": 45.9}, "LDA against r²SCAN+rVV10": {"on_each_member's_sign": {"agree": 3, "disagree": 0}, "on_each_pair's_order": {"agree": 3, "disagree": 0}, "mean_difference": 6.67, "mean_absolute_difference_as_percent_of_the_mean_size": 29.9, "mean_absolute_difference_in_changes_between_members_as_percent_of_their_mean_size": 67.6}, "HSE06 against r²SCAN+rVV10": {"on_each_member's_sign": {"agree": 3, "disagree": 0}, "on_each_pair's_order": {"agree": 3, "disagree": 0}, "mean_difference": 0.167, "mean_absolute_difference_as_percent_of_the_mean_size": 0.7, "mean_absolute_difference_in_changes_between_members_as_percent_of_their_mean_size": 5.4}}}, {"quantity": "the wurtzite phase's C33, in GPa", "methods_and_checks": ["DFT, for one domain at 0 K, from structures that the learned potential PET-MAD proposed. Each functional has its own relaxations. Against measurements, the stiffness of stress-free cells in r²SCAN+rVV10 had errors of −16 to +14% (19 values) in AlN and its alloys."], "members": [{"member": "Ti", "r²SCAN+rVV10": 193.0, "r²SCAN": 199.0, "PBEsol": 168.0, "LDA": 167.0, "HSE06": 193.0}, {"member": "Hf", "r²SCAN+rVV10": 191.0, "r²SCAN": 197.0, "PBEsol": 165.0, "LDA": 163.0, "HSE06": 190.0}, {"member": "Si", "r²SCAN+rVV10": 209.0, "r²SCAN": 213.0, "PBEsol": 186.0, "LDA": 188.0, "HSE06": 209.0}], "agreement": {"margin": 1.5, "all methods": {"on_each_member's_sign": {"agree": 3, "disagree": 0}, "on_each_pair's_order": {"agree": 3, "disagree": 0}}, "r²SCAN against r²SCAN+rVV10": {"on_each_member's_sign": {"agree": 3, "disagree": 0}, "on_each_pair's_order": {"agree": 3, "disagree": 0}, "mean_difference": 5.33, "mean_absolute_difference_as_percent_of_the_mean_size": 2.7, "mean_absolute_difference_in_changes_between_members_as_percent_of_their_mean_size": 11.1}, "PBEsol against r²SCAN+rVV10": {"on_each_member's_sign": {"agree": 3, "disagree": 0}, "on_each_pair's_order": {"agree": 3, "disagree": 0}, "mean_difference": -24.7, "mean_absolute_difference_as_percent_of_the_mean_size": 12.5, "mean_absolute_difference_in_changes_between_members_as_percent_of_their_mean_size": 16.7}, "LDA against r²SCAN+rVV10": {"on_each_member's_sign": {"agree": 3, "disagree": 0}, "on_each_pair's_order": {"agree": 3, "disagree": 0}, "mean_difference": -25.0, "mean_absolute_difference_as_percent_of_the_mean_size": 12.6, "mean_absolute_difference_in_changes_between_members_as_percent_of_their_mean_size": 38.9}, "HSE06 against r²SCAN+rVV10": {"on_each_member's_sign": {"agree": 3, "disagree": 0}, "on_each_pair's_order": {"agree": 3, "disagree": 0}, "mean_difference": -0.333, "mean_absolute_difference_as_percent_of_the_mean_size": 0.2, "mean_absolute_difference_in_changes_between_members_as_percent_of_their_mean_size": 5.6}}}]}